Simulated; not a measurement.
{"formula": "Sc2Fe3Ge4", "space_group": "Fmmm", "property": "magnetocrystalline anisotropy and orbital moments", "method": {"name": "r²SCAN with spin–orbit coupling, in the projected form, by second variation, summed by tetrahedra, without the spins' canting", "program": "dft", "known_error": "On 20 ferromagnetic metals in our tests, given their measured structures and orders, it had the measured easy direction for 16 and the anisotropy constant within a factor of two for 10, but another order can reverse its sign. r²SCAN has no unique form for spins that can tilt. On 60 random magnets with small cells, in the DFT code but with smearing, older PAW data and coarser k-meshes, the spin–orbit part in its multicollinear form, which we trust less, differed from the projected form's by a median of 21%, and had the other sign for 6."}, "notes": ["The anisotropy field is 2K/M, the magnetic hardness is √(K/μ₀M²), and the bound on the energy product is for a coercivity as large as that field.", "The anisotropy is for 0 K, and includes the dipolar energy. We haven't tested the orbital moments against measurements.", "An element's sites are numbered as they come in the structure.", "The remaining notes are on the crystal's structure and ground state.", "r²SCAN puts the magnetic metals Cr, Fe and Co too low in energy beside many of their compounds, so one that has been made can seem unstable, most of all where that element is among its competing phases.", "r²SCAN can give a metal moments that are too large, or that the real one lacks, and can choose the wrong order."], "structure": {"cell": {"a": 5.112, "b": 9.008, "c": 12.126}, "sites": [["Sc", "8i", 0, 0, 0.3629], ["Fe", "4a", 0, 0, 0], ["Fe", "8e", 0.25, 0.25, 0], ["Ge", "16m", 0, 0.164, 0.1627]], "relaxed_in": "r²SCAN", "starting_structure": "a calculated one from the Alexandria database"}, "values": {"anisotropy_constant_MJ_per_m3": 0.28, "anisotropy_energy_meV_per_magnetic_atom": 0.082, "easy_axis": "a", "hard_axis": "c", "direction_is_clear_of_the_k_point_error": true, "anisotropy_field_T": 1.3, "magnetic_hardness_parameter": 1.1, "bound_on_the_energy_product_kJ_per_m3": 59, "spin_magnetisation_T": 0.54, "orbital_moments_μB": {"spins along a": {"Sc": -0.01, "Fe1": 0.067, "Fe2": 0.05}, "spins along b": {"Sc": -0.01, "Fe1": 0.055, "Fe2": 0.05}}}, "ground_state": {"method": "r²SCAN", "program": "dft", "energy_above_hull_meV_per_atom": 101, "magnetic_order": "ferromagnetic"}, "notes_on_the_results": {"notes": ["Spin–orbit coupling is added to the collinear state by second variation. In r²SCAN the spin moments within atomic spheres are Sc −0.22, Fe1 2.67, Fe2 2.49 μB.", "The easiest direction is a. Spins along b cost 0.082 meV per magnetic atom more, and along c, the hardest, 0.161. The barrier between the first two is K = 0.284 MJ/m³, to within about 0.017 from the k-points and how they are summed.", "In meV per magnetic atom, the energy along b less that along a is made of +0.083 from spin–orbit coupling in second variation with smearing, +0.001 from removing the smearing and −0.001 from the dipolar fields between the atoms (without a sample's shape). Half the change in each element's spin–orbit energy is Sc +0.006, Fe +0.078, Ge −0.003. That splits what two elements cause together equally between them, and would add up to the first part if second order were exact.", "Orbital moments are means over a site's atoms, projected on orthogonalised (Löwdin) atomic orbitals, in second variation, and positive where parallel to the atom's spin.", "The dipolar part is summed over the spin density of the run without spin–orbit coupling. It leaves out each atom's field on itself, taking an atom to be all the points that lie nearest to it.", "In its projected form, r²SCAN sees the spin density only along the direction that is being tested, so a tilt of the spins away from that direction has no exchange field. Symmetry lets the spins cant when they lie along some of these directions. The projected form leaves out the energy of that canting, which can exceed the whole anisotropy, and reverse its sign.", "The finest k-mesh has 2,592 points. The directions' energies are summed on it by tetrahedra, which have no smearing but converge more slowly with the k-mesh. The density, the spin and orbital moments and the elements' shares have a Gaussian smearing of 0.1 eV. The PAW data and the cutoff, of 561 eV, are the defaults of the DFT code."]}, "run_times": {"this_property": ["r²SCAN single point (9 atoms, 324 k-points, spin-polarised): 46 s on 4 vCPUs (Intel Xeon).", "NumPy and SciPy, dipolar sum over the spin density: 7 s on 4 vCPUs (Intel Xeon).", "r²SCAN single point with force-theorem magnetic anisotropy, continued from the converged state (9 atoms, 324 k-points, 2,592-point k-mesh for the non-self-consistent bands, spin-polarised): 9.8 min on 4 vCPUs (Intel Xeon).", "Together these used 43 vCPU-minutes."]}}